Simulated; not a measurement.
{"formula": "La4Bi2O9", "space_group": "P1", "property": "point defect", "of": {"defect": "Mg on La's site", "site": ["La", "1a", 0, 0, 0]}, "method": {"name": "r²SCAN supercell at one k-point, searched from several starting structures in PBEsol, corrected for its size, and set against HSE06's band edges", "program": "VASP 6.6.1, with our DFT code for the band edges and the permittivity, and pydefect 0.10.1 for the correction", "known_error": "Twenty-four acceptors' levels were 0.26 eV from measured ones on average, and mostly too deep, and localised holes were up to 0.8 eV too deep; formation energies were 0.5 eV off for Schottky and Frenkel pairs, nearly all in halides, and a like calculation of neutral oxygen vacancies was 0.8 eV off."}, "notes": ["Only the nearest neighbours are listed, so longer bonds may be left out. In such a compound of Bi, HSE06's gap may be too wide as well as too narrow, and the levels' depths err with it. The edges' error also passes into the formation energies of charged states, and of those with a shallow or localised carrier.", "The remaining notes are on the crystal's structure and ground state.", "With spin–orbit coupling a gap in r²SCAN is usually too narrow, so it needn't be nearer the real one than the gap without."], "caution": "Some of these results are doubtful; see the notes after them.", "values": {"host_band_gap_eV": 3.61, "stable_charges": [0, -1], "further_charges_may_be_stable": true, "transition_levels": [{"charges": "0/-1", "above_valence_band_eV": 1.11, "below_conduction_band_eV": 2.5, "kind": "hole localised at the defect"}], "formation_energy_with_fermi_level_at_valence_band_top_eV": {"0": 1.42, "-1": 2.53}, "formation_energy_with_fermi_level_in_mid_gap_eV": 0.73, "growth_for_these_energies": {"favours_the_defect": "most", "chemical_potentials_from_elements_at_0_K_eV": {"Mg": -4.83, "La": -7.53}, "in_equilibrium_with": ["the phases into which the crystal would decompose, in its place", "solid La₂O₃ from the Materials Project", "solid La₃Bi₅O₁₂ (structure by analogy)", "solid MgO from the Materials Project", "solid La₃BiO₇ from Alexandria"]}, "unpaired_electrons": {"0": 1, "-1": 0}}, "structure": {"cell": {"a": 5.815, "b": 5.842, "c": 9.325, "alpha": 108.78, "beta": 93.94, "gamma": 92.45}, "sites": [["La", "1a", 0, 0, 0], ["La", "1a", 0.0092, 0.3597, 0.723], ["La", "1a", 0.0465, 0.6783, 0.3611], ["La", "1a", 0.5638, 0.4941, 0.0176], ["Bi", "1a", 0.4609, 0.8434, 0.7441], ["Bi", "1a", 0.6219, 0.0811, 0.3179], ["O", "1a", 0.1668, 0.598, 0.5796], ["O", "1a", 0.2702, 0.1703, 0.8591], ["O", "1a", 0.2928, 0.7077, 0.9003], ["O", "1a", 0.3832, 0.7468, 0.2599], ["O", "1a", 0.7608, 0.6578, 0.844], ["O", "1a", 0.7666, 0.1747, 0.8648], ["O", "1a", 0.8241, 0.8332, 0.1748], ["O", "1a", 0.837, 0.3302, 0.2028], ["O", "1a", 0.8519, 0.0498, 0.4926]], "relaxed_in": "r²SCAN", "starting_structure": "a calculated one from the Materials Project"}, "ground_state": {"method": "r²SCAN", "program": "our DFT code", "energy_above_hull_meV_per_atom": 96, "magnetic_order": "none"}, "notes_on_the_results": {"notes": ["Charges from +1 to −1 were calculated, in a supercell of 60 atoms whose images lie 10.6 Å apart. There, at one mean-value k-point, away from Γ, VASP relaxed eleven defect structures with PBEsol, and then, with r²SCAN, the best at each charge that the defect held. A relaxation stops, often at its first step in the second functional, once it is predicted to gain under 4 meV more in the first or 8 meV in the second, and that gain is counted. One that runs out of steps may have up to 50 meV left. The size correction (after Kumagai and Oba) uses a static permittivity of 11 to 25 by axis. Of three sites it is on the one that is lowest at a charge of −1, by 0.23 and 0.25 eV in PBEsol. Its other charges were started only there, and on another site its levels may differ. Of the four sites that La has, only three were calculated.", "Aligned by the mean electrostatic potential, HSE06's valence-band top lies 0.43 eV below r²SCAN's, and its conduction-band bottom 0.29 eV above r²SCAN's, whose gap is 2.89 eV with the supercell's settings. These values leave out spin–orbit coupling, which narrows the ground state's gap by 0.13 eV. Unless it is said below, a deep level stays put while those edges move, so its depth changes by that edge's shift.", "At the level (0/−1) the hole is localised on a pair of O that were 4.89 Å apart. Its energy is taken from the orbital that it empties, in the distorted cell with that orbital filled, since r²SCAN would spread it out, and moves with the valence-band top from r²SCAN to HSE06. In our tests holes that spread this far over their neighbours came out 0.2 to 0.3 eV too deep in a cell of the usual size. It isn't known whether the defect can turn positive, since no starting structure put a second hole into the first one's distortion.", "At a charge of −1, it has 5 O at 2.06 to 2.24 Å, where La had 6 O at 2.28 to 2.50 Å (of which 1 O is now 3.29 Å away), and lies 0.5 Å off the site. At a charge of 0 the defect has the localised hole. It is shared by two O, which close from 4.89 to 4.42 Å and hold 30% and 22% of its orbital.", "These energies put the crystal 96 meV per atom above its competing phases of other formulas, so it is taken as level with them, which narrows the chemical potentials' range or fixes them.", "The following capture's numbers are only for information, and aren't settled, since the carrier is loosely trapped, and in GaN such a one's emission came out 0.8 eV too low. At a charge of 0 the defect can capture an electron from the conduction-band bottom, which frees 2.50 eV. The atoms then move, by 4.3 amu^½ Å in mass-weighted distance, and give 1.05 eV to phonons, so the emission peaks at 1.45 eV. Of that relaxation, 0.35 eV is the correction for the cell's size, mostly for the ions' polarisation beyond it. The motion and its forces are only those within the cell. By the forces that set off that motion, the phonons' mean energy is 52 meV, and so the Huang–Rhys factor is 20. That makes the band 0.55 eV wide at half its height in the cold, and 0.63 eV at 300 K. The two states' parabolas cross 0.50 eV up, which is the classical barrier to capture without light. Any error in HSE06's gap passes into these energies.", "Much of the conduction-band bottom lies on La, whose 4f levels r²SCAN misplaces, so the defect's levels are less sure than usual. At a charge of +1, r²SCAN's own state would be stable. It is left out, since this method can't put a further hole's energy on the same footing as the trapped first one's, so the defect may well turn positive.", "These further numbers aren't settled. A state at a charge of +1 isn't counted, since this method can't put a further, loosely held hole on the same footing as the trapped first one. If it is counted, then by r²SCAN's own states, at +1, 0 and −1, without the trapped one, (+1/−1) lies 0.85 eV above the valence-band top.", "By this method a hole also traps itself in the perfect crystal, by 0.76 eV, so no more than the rest of its depth binds it to the defect.", "O₂ is taken as no richer than at 1000 K and 1 bar, and all else is at 0 K. With the Fermi level less than 1.08 eV below the conduction-band bottom its energy is below zero, so it would form until it had pushed the Fermi level back. No growth is in equilibrium with so unstable a crystal. Its own atoms' chemical potentials are on average 0.10 eV higher than those that are used, and one element's may be many times that, which would shift the formation energies, but not the levels.", "The remaining notes are on the crystal's structure and ground state.", "The crystal's relaxation moved far from the starting structure.", "Without spin–orbit coupling, a wide gap in r²SCAN of an oxide of Bi is typically within about 10% of the measured edge of absorption."]}, "run_times": {"this_property": ["Our DFT code, r²SCAN single point (15 atoms, 36 k-points): 20 s on 4 vCPUs (Intel Xeon 6975P-C).", "Our DFT code, HSE06 single point with band energies (15 atoms, 36 k-points, bands at 3 k-points): 2.9 min on 16 vCPUs (AMD EPYC).", "Our DFT code, r²SCAN single point with band energies (15 atoms, 75 k-points, bands at 4 k-points): 68 s on 4 vCPUs (Intel Xeon Platinum 8124M).", "Our DFT code, r²SCAN DFPT Γ-point phonons, permittivity and Born charges with their ground state (15 atoms, 36 k-points, further k-points of its own for the field's response): 65 s on 16 vCPUs (AMD EPYC).", "pydefect, finite-size charge corrections, 21 runs: 2 to 3 s each on 4 vCPUs (AMD EPYC), summing to 57 s.", "Its runs, timed or not, include those on the perfect crystal, and any on an element, but not those behind its hull of competing phases."]}}